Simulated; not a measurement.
{"formula": "Ti3NSe", "space_group": "Cmcm", "property": "band gap", "method": {"name": "HSE06, without phonons or spin–orbit coupling", "program": "dft", "known_error": "In our tests HSE06 closed several narrow gaps, of up to 0.3 eV, and an optical one of 0.75 eV. A zero can also be false where the real crystal has a lower symmetry."}, "notes": ["The calculation keeps the crystal's symmetry, so it could miss a gap that needs orbitals or charges to order, or atoms to pair."], "structure": {"cell": {"a": 3.248, "b": 10.576, "c": 7.805}, "sites": [["Ti", "4c", 0, 0.0509, 0.25], ["Ti", "8f", 0, 0.3739, 0.056], ["N", "4a", 0, 0, 0], ["Se", "4c", 0, 0.7397, 0.25]], "relaxed_in": "r²SCAN", "starting_structure": "a calculated one from the Alexandria database"}, "values": {"band_gap_eV": 0.0}, "ground_state": {"method": "r²SCAN", "program": "dft", "energy_above_hull_meV_per_atom": 45, "band_gap_eV": 0.0, "magnetic_order": "none"}, "run_times": {"this_property": ["HSE06 single point with band energies (10 atoms, 108 k-points, bands at 10 k-points): 31 s on 16 vCPUs (AMD EPYC).", "HSE06 single point (10 atoms, 108 k-points): 26 s on 16 vCPUs (AMD EPYC).", "Together these used 15 vCPU-minutes."]}}